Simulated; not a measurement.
{"material": "amorphous Hf₄₅Al₃₃La₂₂ oxide", "family": "amorphous high-κ oxides", "design": {"base": "Hf", "second": "La", "second_percent": 22, "third": "Al", "third_percent": 33, "fourth": null, "fourth_percent": 0, "nitrogen": 0}, "nominal_atomic_percent": {"Al": 12.11, "Hf": 16.51, "La": 8.07, "O": 63.3}, "method": "One cell of this glass, which learned potentials quenched from the melt and DFT then relaxed. One cell's values scatter about the glass's. Springs kept the hot anions from pairing. So fast a quench leaves more disorder than a real glass has, and the composition may really crystallise or unmix. VASP then calculated the cells in r²SCAN+rVV10 at one k-point, without spin. A cell counts as relaxed if no force is over 0.15 eV/Å. A learned potential proposes how the ions follow a strain or a field, and directions in which it slides are pinned. That can leave one cell's modulus a fifth too high. The moduli are Voigt's averages, an upper bound. Neighbours are counted within 1.32 times the cation's usual distance to its three nearest anions, and their means are over the cations. The mean bond length averages each kind of bond's median. The formation energy is from the elements' crystals and molecules, whose runs had their own cutoff and k-meshes, with no correction. The electrons' responses are plain r²SCAN's. The spectrum is of independent electrons on a finer mesh, with the empty bands raised by HSE06's shift. Tauc's line is fitted where α is 30,000 to 200,000 per cm, and no gap is given where it ends well below the cells' lowest transitions. The index is at 633 nm, from ε∞ in a finite field, with that spectrum's dispersion.", "check_against_measurements": {"summary": "Against measurements on dense films and bulk glasses of oxides and oxynitrides, this method's mean error, and its root-mean-square error in a change, were: density 1% low and 5% (45 cases); Young's modulus 18% low and 21% (29 cases); index 1% high and 3% (34 cases); dielectric constant κ 3% low and 37% (76 cases); Tauc gap 13% low and 23% (31 cases, and 1 with no value). Over amorphous materials of all sorts, they were 1% high and 2% for 50 bond lengths, and 1% high and 13% for 53 coordination numbers. No formation energy or thermal conductivity was compared.", "properties": {"density": {"bar": "met", "least_change_taken_as_resolved": "12%"}, "Young's modulus": {"bar": "missed, with an error in a change of 21% (23% among films), against a bar of 11% and 64% for predicting no change", "least_change_taken_as_resolved": "26%"}, "refractive index": {"bar": "missed, with an error in a change of 4.1% among films, against a bar of 3.5% and 19% for predicting no change", "least_change_taken_as_resolved": "7%"}, "dielectric constant κ": {"bar": "missed, with an error in a change of 37% (45% among films), against a bar of 15% and 90% for predicting no change", "least_change_taken_as_resolved": "57%"}, "Tauc gap": {"bar": "missed, with an error in a change of 23%, against a bar of 9% and 39% for predicting no change", "least_change_taken_as_resolved": "26%"}, "mean bond length": {"bar": "missed, with an error in a change of 2.7% among films, against a bar of 2% and 22% for predicting no change", "least_change_taken_as_resolved": "4%"}, "mean coordination number": {"bar": "missed, with an error in a change of 13% (15% among films), against a bar of 10% and 69% for predicting no change", "least_change_taken_as_resolved": "17%"}}}, "atoms_in_the_cell": {"Al": 12, "Hf": 16, "La": 8, "O": 62}, "density_g_per_cm3": 7.108, "youngs_modulus_gpa": 141.547, "mean_coordination": 6.0, "mean_bond_length_angstrom": 2.158, "formation_energy_ev_per_atom": -3.604, "bulk_modulus_gpa": 126.459, "shear_modulus_gpa": 53.884, "failures": [], "structure_from_the_learned_potential": {"cubic_cell_side_angstrom": 10.734, "positions_angstrom": {"Al": [[10.421, 2.306, 4.642], [7.073, 7.754, 3.315], [3.651, 6.634, 4.029], [0.326, 10.318, 5.881], [2.521, 6.547, 0.684], [10.116, 2.901, 1.488], [1.19, 9.013, 10.03], [3.455, 4.193, 5.301], [3.113, 5.533, 8.053], [9.969, 0.479, 0.055], [5.494, 8.418, 0.892], [1.31, 3.268, 6.865]], "Hf": [[5.906, 7.525, 6.589], [7.609, 5.159, 7.995], [1.13, 3.647, 9.948], [2.897, 8.736, 6.753], [2.137, 0.685, 8.626], [5.829, 10.479, 8.484], [2.871, 1.124, 4.735], [1.364, 4.568, 3.258], [8.035, 9.93, 5.913], [9.102, 10.025, 2.684], [0.124, 7.832, 4.096], [5.539, 5.756, 10.299], [5.42, 10.593, 3.164], [5.986, 5.032, 2.889], [6.828, 2.12, 5.164], [2.429, 9.446, 2.462]], "La": [[3.5, 2.563, 1.52], [8.896, 4.907, 4.894], [9.222, 6.254, 1.116], [8.279, 8.641, 9.704], [4.855, 2.994, 8.213], [0.027, 6.576, 7.738], [7.189, 2.35, 0.512], [8.909, 1.929, 7.943]], "O": [[4.122, 4.834, 6.842], [1.17, 3.421, 1.321], [5.952, 9.405, 10.145], [8.958, 8.035, 2.964], [1.037, 8.655, 5.826], [5.298, 7.063, 3.064], [2.295, 5.501, 4.816], [2.337, 9.412, 8.731], [10.226, 2.508, 10.36], [3.654, 9.991, 4.313], [8.886, 2.135, 5.405], [6.808, 3.342, 6.8], [4.654, 4.964, 4.284], [6.92, 0.647, 6.789], [0.73, 0.957, 4.765], [8.634, 0.421, 9.659], [6.708, 4.176, 9.525], [5.947, 6.554, 8.456], [7.673, 6.042, 3.133], [10.582, 8.233, 9.293], [0.901, 0.051, 10.276], [4.224, 7.11, 0.34], [6.319, 1.556, 9.321], [6.824, 7.065, 0.582], [8.799, 4.08, 1.179], [4.128, 7.436, 5.602], [2.095, 0.058, 6.582], [2.782, 3.092, 3.819], [4.955, 1.468, 4.648], [9.678, 9.668, 4.726], [7.24, 6.043, 6.22], [0.425, 9.558, 2.822], [8.735, 6.307, 9.217], [2.778, 5.521, 2.133], [9.358, 4.387, 7.436], [10.325, 3.265, 3.213], [7.312, 8.914, 7.541], [10.705, 6.02, 3.046], [7.376, 0.269, 4.075], [7.007, 3.514, 3.749], [2.654, 2.366, 9.919], [9.411, 1.222, 1.663], [0.429, 3.697, 5.451], [4.787, 9.17, 7.307], [2.26, 7.768, 3.535], [6.89, 8.456, 4.971], [5.536, 1.331, 1.869], [5.471, 4.247, 1.126], [1.572, 4.56, 8.028], [1.23, 5.632, 10.499], [6.784, 9.229, 2.255], [3.841, 4.907, 9.529], [2.422, 7.072, 7.777], [9.722, 10.586, 7.02], [4.09, 0.77, 8.322], [9.935, 6.815, 5.571], [2.89, 2.697, 6.282], [9.479, 9.567, 0.778], [0.713, 2.104, 8.021], [4.328, 9.494, 1.737], [1.854, 8.246, 0.744], [2.623, 0.781, 2.65]]}}, "structure_relaxed_by_dft": {"cubic_cell_side_angstrom": 10.726, "positions_angstrom": {"Al": [[10.414, 2.294, 4.631], [7.072, 7.751, 3.31], [3.65, 6.623, 4.036], [0.325, 10.309, 5.868], [2.518, 6.532, 0.677], [10.114, 2.891, 1.479], [1.196, 9.007, 10.022], [3.447, 4.188, 5.301], [3.112, 5.54, 8.046], [9.951, 0.474, 0.049], [5.489, 8.414, 0.891], [1.293, 3.275, 6.864]], "Hf": [[5.912, 7.527, 6.584], [7.596, 5.149, 7.972], [1.115, 3.63, 9.932], [2.903, 8.738, 6.735], [2.135, 0.688, 8.618], [5.826, 10.479, 8.478], [2.868, 1.124, 4.743], [1.359, 4.552, 3.258], [8.03, 9.933, 5.905], [9.091, 10.022, 2.678], [0.121, 7.822, 4.097], [5.543, 5.758, 10.291], [5.392, 10.591, 3.163], [5.987, 5.043, 2.891], [6.819, 2.115, 5.158], [2.42, 9.432, 2.475]], "La": [[3.508, 2.6, 1.523], [8.9, 4.899, 4.872], [9.261, 6.264, 1.103], [8.265, 8.625, 9.693], [4.84, 2.995, 8.218], [0.027, 6.556, 7.756], [7.18, 2.357, 0.52], [8.885, 1.93, 7.942]], "O": [[4.125, 4.829, 6.839], [1.157, 3.421, 1.308], [5.943, 9.391, 10.136], [8.961, 8.028, 2.946], [1.048, 8.662, 5.797], [5.298, 7.059, 3.075], [2.291, 5.496, 4.814], [2.345, 9.41, 8.726], [10.209, 2.462, 10.358], [3.618, 9.963, 4.343], [8.877, 2.131, 5.392], [6.818, 3.334, 6.806], [4.633, 4.945, 4.263], [6.906, 0.652, 6.791], [0.733, 0.947, 4.746], [8.602, 0.413, 9.65], [6.701, 4.174, 9.512], [5.963, 6.56, 8.452], [7.676, 6.044, 3.141], [10.574, 8.235, 9.284], [0.894, 0.045, 10.274], [4.221, 7.104, 0.344], [6.297, 1.562, 9.333], [6.82, 7.06, 0.597], [8.824, 4.093, 1.163], [4.132, 7.422, 5.604], [2.078, 0.069, 6.587], [2.766, 3.081, 3.825], [4.947, 1.456, 4.656], [9.672, 9.659, 4.711], [7.232, 6.031, 6.2], [0.427, 9.559, 2.813], [8.731, 6.305, 9.202], [2.774, 5.48, 2.109], [9.368, 4.381, 7.442], [10.323, 3.252, 3.203], [7.316, 8.913, 7.531], [10.689, 6.005, 3.059], [7.361, 0.27, 4.08], [6.995, 3.518, 3.75], [2.662, 2.37, 9.909], [9.391, 1.215, 1.669], [0.432, 3.691, 5.432], [4.79, 9.167, 7.296], [2.262, 7.739, 3.52], [6.894, 8.452, 4.966], [5.538, 1.34, 1.867], [5.481, 4.242, 1.128], [1.583, 4.558, 8.029], [1.202, 5.629, 10.485], [6.775, 9.229, 2.26], [3.837, 4.921, 9.529], [2.422, 7.075, 7.762], [9.714, 10.589, 7.005], [4.09, 0.768, 8.302], [9.923, 6.821, 5.577], [2.877, 2.697, 6.288], [9.465, 9.555, 0.773], [0.703, 2.117, 8.031], [4.325, 9.475, 1.748], [1.849, 8.228, 0.745], [2.688, 0.775, 2.651]]}}, "run_times": ["melt and quench on the learned potential PET-MAD-S 1.6 (with VASP's single points, to correct its pressure), 6 runs (98 to 101 atoms): 5,549 to 7,943 s each on 4 vCPUs (AMD EPYC).", "r²SCAN+rVV10 relaxation in VASP, 6 runs (98 to 101 atoms): 425 to 857 s each on 16 vCPUs (AMD EPYC, Intel Xeon).", "r²SCAN response to a field in VASP, 4 runs (98 to 101 atoms): 1,602 to 2,113 s each on 16 vCPUs (AMD EPYC, Intel Xeon).", "r²SCAN+rVV10 force constants in VASP, 4 runs (98 to 101 atoms): 799 to 1,215 s each on 16 vCPUs (AMD EPYC, Intel Xeon).", "r²SCAN+rVV10 elastic constants in VASP, 6 runs (98 to 101 atoms): 1,181 to 2,181 s each on 16 vCPUs (AMD EPYC, Intel Xeon).", "HSE06 levels in VASP, 4 runs (98 to 101 atoms): 300 to 392 s each on 16 vCPUs (AMD EPYC).", "r²SCAN optical spectrum in VASP, 4 runs (98 to 101 atoms): 671 to 1,626 s each on 16 vCPUs (AMD EPYC, Intel Xeon)."]}